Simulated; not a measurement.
{"formula": "Bi2CdRhO6", "space_group": "R3", "property": "Bader charges", "method": {"name": "r²SCAN, with Bader's analysis of the density", "program": "our DFT code", "known_error": "In our tests on over 100 crystals, our DFT code's and VASP's mean charges of an element differed by 0.01 e in the median, and by about 0.3 e at most, in perchlorates, where our DFT code's match a calculation with all the electrons."}, "notes": ["A Bader charge is not an oxidation state: in a salt it's usually smaller, and in an alloy it also counts how the atoms share the space.", "Our own script averages the atoms' charges, and gives any maximum of the density on a bond between two like atoms of a non-metal or metalloid to those atoms.", "Electrons between the atoms, as in an electride, count as an atom's unless the density has a maximum there.", "The values leave out spin–orbit coupling.", "The remaining notes are on the crystal's structure and ground state.", "Without a U, r²SCAN can turn an insulating oxide or halide with moments into a metal.", "The magnetic orders were compared without spin–orbit coupling, which is strong on Rh, and can change which is lowest.", "r²SCAN can give a metal moments that are too large, or that the real one lacks, and can choose the wrong order."], "caution": "The crystal's structure or ground state is in some doubt; see the notes after the results.", "structure": {"cell": {"a": 5.763, "c": 14.294}, "sites": [["Bi", "3a", 0, 0, 0], ["Bi", "3a", 0, 0, 0.4903], ["Cd", "3a", 0, 0, 0.2235], ["Rh", "3a", 0, 0, 0.7043], ["O", "9b", 0.069, 0.3384, 0.774], ["O", "9b", 0.085, 0.6976, 0.2815]], "relaxed_in": "r²SCAN", "starting_structure": "a calculated one from the Alexandria database"}, "values": {"mean_charges_e": {"Bi": 1.96, "Cd": 1.3, "Rh": 1.53, "O": -1.13}, "mean_basin_volumes_Å3": {"Bi": 18.1, "Cd": 14.2, "Rh": 11.5, "O": 12.5}}, "ground_state": {"method": "r²SCAN", "program": "our DFT code", "energy_above_hull_meV_per_atom": 67, "magnetic_order": "ferromagnetic"}, "notes_on_the_results": {"notes": ["The remaining notes are on the crystal's structure and ground state.", "The Rh ions lie on a symmetry axis and, by a rough count from the net moment, may have their d level partly filled, and no run started from a Jahn–Teller distortion that alternates from ion to ion. So r²SCAN could have missed a gap that needs such a distortion, or an order of the orbitals or charges.", "Spin–orbit coupling takes the ground state's density of states at the Fermi level from 0.17 to 0.22 per eV per atom."]}, "run_times": {"this_property": ["Our DFT code, r²SCAN single point with Bader charges (10 atoms, 1,024 k-points, spin-polarised): 68 s on 16 vCPUs (Intel Xeon)."]}}